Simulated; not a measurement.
{"formula": "Ba10Bi7Sb3O30", "space_group": "P-1", "property": "point defect", "of": {"defect": "O vacancy", "site": ["O", "2i", 0.3711, 0.5729, 0.1238]}, "method": {"name": "HSE06 supercell at one k-point, with the atoms held where r²SCAN left them after a search in PBEsol, and corrected for its size", "program": "VASP 6.6.1, with our DFT code for the band gap and the permittivities, and pydefect 0.10.1 for the correction", "known_error": "Seven anion vacancies' levels were 0.5 eV from measured ones on average."}, "notes": ["Charges from +2 to −2 were calculated, in a supercell of 100 atoms whose images lie 10.5 Å apart. There, at one mean-value k-point, away from Γ, VASP relaxed 18 defect structures with PBEsol, and then, with r²SCAN, the best at each charge that the defect held. A relaxation stops, often at its first step in the second functional, once it is predicted to gain under 4 meV more in the first or 8 meV in the second, and that gain is counted. One that runs out of steps may have up to 50 meV left. The size correction (after Kumagai and Oba) uses a static permittivity of 29 to 35 by axis. Of three sites it is on the one that is lowest at a charge of 0, by 0.65 and 0.99 eV in PBEsol. Its other charges were started only there, and on another site its levels may differ. Of the 15 sites that O has, only three were calculated."], "caution": "Some of these results are doubtful; see the notes after them.", "values": {"host_band_gap_eV": 1.45, "stable_charges": null, "transition_levels": [{"charges": "+2/0", "above_valence_band_eV": null, "below_conduction_band_eV": null}, {"charges": "0/-2", "above_valence_band_eV": null, "below_conduction_band_eV": null}]}, "structure": {"cell": {"a": 6.1, "b": 10.535, "c": 13.719, "alpha": 74.85, "beta": 76.59, "gamma": 73.22}, "sites": [["Ba", "2i", 0.0001, 0.25, 0.7437], ["Ba", "2i", 0.204, 0.1497, 0.4513], ["Ba", "2i", 0.2004, 0.6545, 0.945], ["Ba", "2i", 0.3946, 0.0508, 0.1533], ["Ba", "2i", 0.4054, 0.553, 0.6477], ["Bi", "1a", 0, 0, 0], ["Bi", "2i", 0.1951, 0.3995, 0.2023], ["Bi", "2i", 0.3973, 0.8006, 0.4022], ["Bi", "2i", 0.399, 0.3007, 0.8996], ["Sb", "1g", 0, 0.5, 0.5], ["Sb", "2i", 0.1989, 0.9017, 0.6993], ["O", "2i", -0.0101, 0.7774, 0.7216], ["O", "2i", 0.0548, 0.9415, 0.352], ["O", "2i", 0.0799, 0.9306, 0.8433], ["O", "2i", 0.118, 0.4745, 0.3561], ["O", "2i", 0.1486, 0.4739, 0.8412], ["O", "2i", 0.1622, 0.1796, 0.9225], ["O", "2i", 0.1994, 0.6306, 0.4775], ["O", "2i", 0.2741, 0.3312, 0.0514], ["O", "2i", 0.2601, 0.3455, 0.548], ["O", "2i", 0.3183, 0.8732, 0.5558], ["O", "2i", 0.3493, 0.8711, 0.043], ["O", "2i", 0.3711, 0.5729, 0.1238], ["O", "2i", 0.4032, 0.03, 0.6754], ["O", "2i", 0.4523, 0.7458, 0.7496], ["O", "2i", 0.4759, 0.7319, 0.2515]], "relaxed_in": "r²SCAN", "starting_structure": "a guess, made by putting other elements into another crystal's structure, and relaxing or resizing it with learned potentials"}, "ground_state": {"method": "r²SCAN", "program": "our DFT code", "energy_above_hull_meV_per_atom": 2, "magnetic_order": "none"}, "notes_on_the_results": {"notes": ["VASP then ran HSE06 on four of the defect's structures and on the perfect cell, with the atoms held. Those are the states that were stable in r²SCAN or might become so, and the hybrid hasn't tested any other charge. The valence-band top is the perfect cell's highest level, moved by r²SCAN's step from its k-point to the true top, and the gap of 1.5 eV is HSE06's by our DFT code. These values leave out spin–orbit coupling, which narrows the ground state's gap by 0.10 eV.", "As the Fermi level rises through the gap, the defect's charge seems to go from +2 to 0, then −2. (+2/0) isn't settled: at a charge of +1, its electron might trap itself in so polar a crystal, and no distortion that would trap it was calculated. Whatever that state's energy, the charges +2 and 0 cross 0.30 eV above the valence-band top and 1.15 eV below the conduction-band bottom. The charge of 0 may not be stable at all, since the state at a charge of +1 may lie lower. (0/−2) isn't settled, and came out 1.01 eV above the valence-band top and 0.44 eV below the conduction-band bottom. It takes more than one electron at once (negative U), and there the charge −1 lies 0.20 eV higher.", "Counting from the valence-band top, the study from r²SCAN's energies, in the same gap, has (+2/0) unsettled at 0.43 eV; (0/−2) at 1.12 eV.", "At a charge of 0, its 2 nearest Bi (at first 2.12 to 2.28 Å away) move about 0.05 Å inwards. At a charge of −2, its 2 nearest Bi (at first 2.12 to 2.28 Å away) move about 0.05 Å inwards. At a charge of +2, its 2 nearest Bi (at first 2.12 to 2.28 Å away) move about 0.05 Å outwards.", "The study in r²SCAN has these doubts, which the hybrid hasn't tested. A separate search, for the crystal's doping limits, found this defect lower, with a formation energy at the valence-band top of 5.81 eV at a charge of −4, though perhaps on another site. So a stable charge or a level may be missing or wrong here.", "The remaining notes are on the crystal's structure and ground state.", "At its size, the gap in r²SCAN is typically 20 to 40% too narrow, by our tests, and can be under half the real one."]}, "run_times": {"this_property": ["Our DFT code, r²SCAN single point (50 atoms, 16 k-points): 26 s on 16 vCPUs (Intel Xeon).", "Our DFT code, HSE06 single point with band energies (50 atoms, 8 k-points, bands at 6 k-points): 12 min on 32 vCPUs (Intel Xeon).", "Our DFT code, r²SCAN single point with band energies (50 atoms, 30 k-points, bands at 4 k-points): 21 s on 16 vCPUs (AMD EPYC).", "Our DFT code, r²SCAN DFPT Γ-point phonons, permittivity and Born charges with their ground state (50 atoms, 30 k-points, further k-points of its own for the field's response): 12 min on 16 vCPUs (AMD EPYC).", "pydefect, finite-size charge corrections, 20 runs: 2 to 4 s each on 4 vCPUs, summing to 46 s.", "Its runs, timed or not, include those on the perfect crystal, and the semilocal search for the defect's structures."]}}